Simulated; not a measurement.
{"step": "NbCp(CO)* → Nb(CO)* + (Cp)*", "abbreviations": {"Cp": "cyclopentadienyl, C5H5"}, "face": "NbSi₂(10-12)", "about": "Part of a network of reactions for the thermal atomic layer deposition of NbSi2 on itself. The slab was cut from the crystal at rev-vdW-DF2's lattice (a = 4.810, c = 6.607 Å), and is 7.6 Å thick, with its lowest 52% of atoms held and Si outermost. In rev-vdW-DF2 it had the lowest surface energy, by only 1 to 3%, of 24 endings of 6 low-index faces that aren't polar, each in its smallest cell, at chemical potentials midway between those of the film's equilibria with its two neighbouring solids. In rev-vdW-DF2's tests of this slab with Cl, CO and an adatom, a finer k-mesh than the energies' moved an energy of adsorption by up to 0.006 eV (0.5%), a wider cell (where the site was the same) by 0.01 eV (1.0%), and more held layers by 0.03 eV (2.5%), where the percentages are of those energies' mean size.", "method": "Plane-wave PAW DFT in our DFT code. rev-vdW-DF2 made the structures and vibrations, from starts that learned potentials proposed, and r²SCAN+rVV10, optB88-vdW and RPBE are single points on those structures. optB88-vdW is close kin to rev-vdW-DF2, so their agreement shows little, and RPBE has no dispersion, so it binds large fragments too weakly. A star marks what is adsorbed. Each fragment is alone in its cell on a clean face, where a film that grows is crowded and rough. Energies are electronic, with no zero-point energy unless they say so. The slab is Nb27Si60, with its lowest 45 atoms held, in a cell of 1.53 nm² by 25 Å, with a dipole correction. Its k-mesh is 2×2 shifted for structures and 3×3 shifted for energies, which are extrapolated from a Gaussian smearing of 0.2 eV. Each energy had a search for lower electronic states. rev-vdW-DF2's also tested for a magnet, and the other methods have spin only where it found one. Wavenumbers are with the slab held still, so by the reduced mass the stretch of a bond to one of its atoms is too low, by up to about half where that atom is much the lighter. Reactants and products are each at their lowest found, and apart, from runs that aren't among those timed here. Atoms count as bonded within 1.22 times the sum of their covalent radii plus 0.1 Å, and hollows of different stacking aren't told apart.", "search": "The learned potential PET-MAD began 64 scans, and refined the lowest, which it also tried at 24 other places. Another learned potential climbed from 32 copies of the lowest tops. DFT tried 2 of the lowest paths, and a lower one may exist. Moves between sites and conformers are taken to be faster than the step. One calculator jumped between all these structures, which is the likely cause of any warning on its trajectory's energy.", "known_errors": ["Against 15 barriers of small molecules on Ru, Rh, Ir and NiAl, derived from measurements (three are those of functionals that match molecular beams, one of them RPBE), the mean absolute error was 0.41 eV (46% of the mean size) in rev-vdW-DF2, 0.50 (55%) in r²SCAN+rVV10, 0.35 (39%) in optB88-vdW and 0.16 (18%) in RPBE. On average rev-vdW-DF2 put the 7 from the gas 0.56 eV (77%) too low, the 5 splittings on the surface 0.29 eV (31%) too low and the 3 recombinations 0.28 eV (22%) too high. In rev-vdW-DF2, 29 differences between them of over 0.2 eV (0.87 on average) were 58% off, and 86% had the right sign. So rev-vdW-DF2 missed our pass mark (0.2 eV and 25%, with differences under 50% off and 85% right in sign). RPBE met it. Trends between faces are barely tested. No measured case had a halogen, a precursor or a large ligand, or was on Mo or a silicide.", "In all 26 whole reactions that were checked against tabulated enthalpies (of metal halides, carbonyls and RuO₄), all four methods put the way from the gaseous precursor to the film too far uphill, by a mean 1.6 to 1.9 eV a molecule (47% to 57% of the mean size). Their spread doesn't show this error, and how it's shared among the steps is unknown.", "A random 162 steps were searched again on PET-MAD alone, about three times as hard and from another seed. In rev-vdW-DF2 its top was over 0.1 eV lower (about 14% of a typical barrier) in 24, and that much higher in 11. Only 10 of the lower ones were converged saddles that lead to the products, and those were at most 0.5 eV lower.", "As a test of the program alone, VASP made r²SCAN+rVV10 single points on the same structures for 1099 steps of smaller fragments without spin. Its barriers differed from our DFT code's by a mean 0.004 eV (0.6% of their mean size), and by at most 0.03."], "outcome": "The top is a saddle that was converged on DFT's forces, with a negative curvature along its mode. DFT relaxations from its two sides gave the structures before and after it. Those could stop at 0.05 eV/Å, so either may be a shelf and no true minimum.", "top_above_the_reactants_eV": {"rev-vdW-DF2": 2.94, "r²SCAN+rVV10": 3.06, "optB88-vdW": 2.92, "RPBE": 2.75, "range": "0.31 eV, 11% of their mean size (0.14 eV without RPBE)"}, "reaction_energy_eV": {"rev-vdW-DF2": 1.43, "r²SCAN+rVV10": 1.43, "optB88-vdW": 1.5, "RPBE": 1.26, "range": "0.24 eV, 17% of their mean size (0.07 eV without RPBE)", "signs": "agree"}, "rates": {"about": "By transition-state theory, at kT/h over the highest in free energy of the top and the two sides, with no tunnelling, diffusion or count of equivalent paths. Where two fragments meet, a constant is per site, and is to be multiplied by both coverages. The adsorbate's atoms vibrate harmonically on a rigid slab, with imaginary modes and those under 50 cm⁻¹ raised to that, which understates the entropy of what is loosely bound.", "°C": [200, 300, 400], "forward": {"rev-vdW-DF2_zero_point_change_to_the_top_eV": -0.1, "rev-vdW-DF2_prefactor_over_the_top_at_300_°C_per_s": "1.1e+13", "log10_rate_constant_per_s": {"rev-vdW-DF2": [-17.3, -12.0, -8.2], "r²SCAN+rVV10": [-18.6, -13.0, -9.1], "optB88-vdW": [-17.1, -11.8, -8.0], "RPBE": [-15.3, -10.3, -6.7], "range": [3.3, 2.7, 2.4], "range_without_RPBE": [1.5, 1.2, 1.1]}}, "backward": {"rev-vdW-DF2_zero_point_change_to_the_top_eV": -0.04, "rev-vdW-DF2_prefactor_over_the_top_at_300_°C_per_s": "8.8e+12", "log10_rate_constant_per_s": {"rev-vdW-DF2": [-2.8, 0.0, 2.0], "r²SCAN+rVV10": [-4.0, -1.0, 1.1], "optB88-vdW": [-1.7, 0.9, 2.7], "RPBE": [-2.5, 0.2, 2.1], "range": [2.3, 1.9, 1.6], "range_without_RPBE": [2.3, 1.9, 1.6]}}}, "in_rev-vdW-DF2": {"apart": {"NbCp(CO)*": "Nb to 2 Nb and 3 Si; C to 2 Nb and 1 Si; O to 1 Nb", "Nb(CO)*": "Nb to 3 Nb and 3 Si; C to 2 Nb and 1 Si", "(Cp)*": "C to 1 Nb (×2); C to 1 Si"}, "along_the_path": {"before": {"eV_against_the_top_on_the_structures_mesh": -2.84, "parting_Nb1–C4_Å": 2.42, "bonded": "Nb to 3 Nb and 3 Si; C to 2 Nb and 1 Si; O to 1 Si"}, "top": {"eV_against_the_top_on_the_structures_mesh": 0.0, "parting_Nb1–C4_Å": 3.36, "bonded": "Nb to 3 Nb and 3 Si; C to 1 Si; C to 2 Nb and 1 Si; O to 1 Si"}, "after": {"eV_against_the_top_on_the_structures_mesh": -0.11, "parting_Nb1–C4_Å": 4.02, "bonded": "Nb to 3 Nb and 3 Si; C to 1 Si; C to 1 Nb (×2); C to 2 Nb and 1 Si; O to 1 Si"}}, "at_the_top": {"bonds_to_the_slab_Å": {"Nb1–Si(s)": [2.44, 2.47, 3.0], "Nb1–Nb(s)": [3.0, 3.09, 3.56], "C6–Si(s)": [2.01], "C12–Nb(s)": [2.21, 2.26], "C12–Si(s)": [2.27], "O13–Si(s)": [1.74]}, "own_bonds_Å": {"C2–C4": 1.38, "C4–C6": 1.46, "C6–C8": 1.49, "C2–C10": 1.43, "C8–C10": 1.39, "Nb1–C12": 2.05, "C12–O13": 1.42}, "bader_charge_e": -1.45, "bader_charges_e": {"Nb1": 0.93, "C2": -0.02, "C4": -0.07, "C6": -0.49, "C8": -0.15, "C10": -0.03, "C12": -0.56, "O13": -1.27}, "work_function_eV": {"clean": 4.98, "with_it": 4.29}, "d_band_centre_of_the_bonded_atoms_when_clean_eV": 0.6, "largest_move_of_a_slab_atom_Å": 1.05, "wavenumbers_cm-1": "28i 75 77 102 125 161 187 190 196 281 309 322 475 524 564 614 681 734 793 804 838 859 895 926 936 979 1041 1046 1085 1217 1274 1368 1382 1481 2992 3028 3088 3121 3137", "structure_Å": "Nb1 0.00 0.00 0.61; C2 -1.92 2.86 2.65; H3 -2.57 2.03 2.93; C4 -0.56 2.79 2.40; H5 0.10 1.93 2.55; C6 -0.08 4.10 1.97; H7 0.90 4.46 2.32; C8 -1.26 4.99 2.08; H9 -1.22 6.08 2.07; C10 -2.35 4.21 2.46; H11 -3.36 4.58 2.63; C12 -0.54 -1.92 0.13; O13 -1.09 -2.78 1.10; Si(s) 0.62 0.05 -2.33; Nb(s) -1.78 -1.07 -1.55; Nb(s) 1.40 2.47 -1.55; Nb(s) 1.23 -2.21 -1.16; Si(s) -1.11 1.67 -0.77; Si(s) 2.30 0.22 -0.25; Si(s) 0.08 4.15 -0.03; Si(s) -2.15 -3.50 -0.07"}}, "doubts": ["Some of these results are doubtful; see the notes after them."], "notes_on_the_results": {"doubts": ["NbCp(CO)* moves an atom of the slab by 1.0 Å, so it doesn't simply lie on the face as that was cut.", "Nb(CO)* moves an atom of the slab by 1.28 Å, so it doesn't simply lie on the face as that was cut.", "The top moves an atom of the slab by 1.05 Å, so it doesn't simply lie on the face as that was cut."]}, "run_times": ["a search for a fragment's poses with the learned potential PET-MAD (100 atoms): 1,020 s on 16 vCPUs (Intel Xeon).", "a search for a step's saddles with the learned potential PET-MAD (100 atoms): 5,323 s on 16 vCPUs (AMD EPYC).", "rev-vdW-DF2 search for a saddle and its ends in our DFT code, with the learned potential PET-MAD choosing the steps, 2 runs (100 atoms): 675 to 730 s each on 16 vCPUs (AMD EPYC).", "rev-vdW-DF2 relaxation of a slab in our DFT code (87 atoms): 33 s on 16 vCPUs (AMD EPYC).", "rev-vdW-DF2 single point on a slab in our DFT code, with a search for lower electronic states, 3 runs (87 to 100 atoms): 16 to 313 s each on 16 vCPUs (AMD EPYC).", "r²SCAN+rVV10 single point on a slab in our DFT code, with a search for lower electronic states, 2 runs (87 to 100 atoms): 89 to 161 s each on 16 vCPUs (AMD EPYC).", "optB88-vdW single point on a slab in our DFT code, with a search for lower electronic states, 2 runs (87 to 100 atoms): 48 to 51 s each on 16 vCPUs (AMD EPYC).", "RPBE single point on a slab in our DFT code, with a search for lower electronic states, 2 runs (87 to 100 atoms): 24 to 37 s each on 16 vCPUs (AMD EPYC).", "searches for saddles and their ends with a learned potential, and not DFT (100 atoms): 43 s on one shared H100.", "rev-vdW-DF2 force constants of an adsorbate by finite differences in our DFT code, 3 runs (100 atoms): 342 to 3,476 s each on 16 vCPUs (AMD EPYC, Intel Xeon)."]}